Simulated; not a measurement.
{"film": "amorphous InGaZnO₄", "defect": "one added H", "series": "Added H atoms in amorphous InGaZnO₄, from site to site", "method": "Plane-wave PAW DFT in our DFT code, at the one k-point (¼, ¼, ¼) and at the film's own fixed lattice. r²SCAN found the structures, with the middle of a smooth cutoff at 330 eV in the searches and then at 540 eV. HSE06, DD-PBE0 and HISS are single points at those structures, at 510 eV. DD-PBE0 has 1/ε∞ = 0.276 of exact exchange, by the film's calculated ε∞, and HISS is a double range-separated hybrid. An even number of electrons was relaxed without spin, and then tested for a lower magnetic state in r²SCAN, but in the hybrids only at saddles with a narrow gap. \"HSE06, relaxed\" is no single point, but has each structure converged again in HSE06. At each charge DFT relaxed starting structures about the site, and for a full shell that stayed there a learned potential proposed more. The lowest form at the site was taken, which needn't be the lowest in the cell. Where hops were searched, it then settled, step by step, into any lower minimum that it reaches with its electrons kept, either over less than 0.2 eV or, if that minimum is no hop away, by a way no higher than its lowest hop. Values are for the settled form unless they say otherwise. H was searched throughout one sphere, of radius 3.5 Å about an O, so its forms lie at different places. At +1 it's a hydroxyl. At −1 it was searched as H⁻ on metal, and separately as a hydroxyl beside two electrons that metals trap within 4.2 Å of the H, and a level takes the lower of those in each method unless it says otherwise. That second search mostly began by drawing two metals together as the O between them made way. It had no learned potential, hops or settling, so how fast its form arises is unknown, and charge 0 wasn't started from it. A formation energy has the Fermi level at the conduction edge, counts O from ½O₂ and H from ½H₂ at rest, and has Kumagai and Oba's correction for a charge's images. A level (q/q′) is the Fermi level at which those charges tie. Levels are counted from the same method's conduction edge in the perfect cell, with its atoms at rest, so a negative one is in the gap and a positive one in the band. That edge is at Γ, from a 2×2×2 mesh. Electrons that spread over more than a quarter of the atoms are the band's, and give no value. Atoms' shares and charges, lengths and harmonic wavenumbers are r²SCAN's. A free energy adds the ideal gas and three modes for each atom that comes or goes, and no other change in the film's vibrations or edges. To see whether the glass itself had relaxed, each full shell's form was undone, with any missing O put back in the best of up to 25 holes. A form one hop away wasn't, and may include such a gain. It's the end of one of the lowest few hops, and others may end lower. In, Ga and Zn count as bonded to O within 2.65, 2.35 and 2.5 Å, and to H within 2.45, 2.2 and 2.25. A bond to O is broken or made if it passes that by 0.15 Å on both sides. Coordinates are in Å from the O, the vacant site, the H or the middle of two H.", "film's_making": "The film is modelled by 8 cubic, periodic and stoichiometric cells of 168 atoms, with no surface and no hydrogen of their own. A learned potential cooled each from a melt, at 10 K/ps from 1,900 to 700 K, at no pressure. r²SCAN relaxed the cells to zero pressure, though a cube keeps a shear stress of about 1 GPa, and aged them: it put a vacancy (neutral, and +2) or a proton at each O, or a hydride beside each metal atom, relaxed, undid that and relaxed again, and kept any form that was over 0.04 eV lower with no O–O or metal–metal bond. A wider search can still find lower ones. A sputtered or ALD film isn't made so, and its structure may differ.", "known_errors": "At 34 sites r²SCAN's search was repeated with twice the effort and another seed. Of their 60 forms, 49 kept their energy within 0.05 eV. Seven came out lower, by up to 0.4 eV (about 30% of r²SCAN's gap), and four higher, by up to 0.75. Forms in five compositions were relaxed again in cells eight times as large, in r²SCAN at the lower cutoff and with no new search. Some bare vacancies then gave their electrons to the band, and fell by 0.4 to 1.5 eV (30% of r²SCAN's gap or more), so the small cell can hold forms that a film wouldn't. They were all three neutral ones whose filled level lay within 0.3 eV of the conduction edge, three of 13 from there to 0.7, and seven of nine at +1 within 0.6, but none of 13 deeper forms. With electrons kept at the defect, 39 levels moved by 0.05 eV (root mean square; 4% of that gap), and 81 formation energies by 0.06, but 20 others, in which more than five atoms move over 0.5 Å, by 0.18 (15%). At the same structures, 16 r²SCAN levels differed in VASP by 0.04 eV, and 40 formation energies by 0.07 (root mean squares; 3 and 5% of the gap). From each method's conduction edge, 29 levels lay on average 0.57 eV higher in r²SCAN than in the RPA with G₀W₀'s edge, and 0.40 higher in HSE06 (19 and 14% of G₀W₀'s gap). DD-PBE0's and HISS's differed from the RPA's by 2 and 5% of it (root mean squares), though their gaps are 17% wider. Those tests were made before the hydroxyl was searched at −1. With about twice the starts its energy stayed within 0.05 eV at 17 of 24 sites, fell at six, by up to 0.3 eV (about 25% of r²SCAN's gap), and rose at one, by 0.4. A site then also starts from the whole cell's other minima, which lowered about one in eight, by a median of 0.3 eV and up to 1.2. Others may be missed by as much. In cells eight times as large, 20 forms with two electrons trapped beside one H were relaxed again too. Five of the nine whose filled level lay over r²SCAN's conduction edge or within 0.3 eV of it gave them to the band, but none of 11 deeper ones. With their electrons kept, their levels moved by 0.05 eV (root mean square; 3% of r²SCAN's gap). With the hydroxyl, 13 r²SCAN levels differed in VASP by 0.02 eV (2% of the gap), and 11 lay on average 0.57 eV over the RPA's, HSE06's 0.36 over, DD-PBE0's 0.04 under and HISS's 0.06 over (19, 12, 1 and 2% of G₀W₀'s gap). The correction for images puts its whole charge at the H, which by a model of two point charges lowers its level by about 0.02 eV.", "lab_check": "We found no measured thermodynamic level or formation energy of this defect in an amorphous film, so those and their trends with composition are unchecked. r²SCAN and HSE06 make H a shallow donor in crystalline ZnO, In₂O₃ and β-Ga₂O₃, as H or muonium is observed to be, while DD-PBE0 and HISS put its (+1/−1) level 0.3 eV under β-Ga₂O₃'s conduction edge. In dense amorphous InGaZnO₄ each method makes the lowest H⁺ stabler than the lowest H⁻ up to the conduction edge, in all eight cells, and in HSE06 no neutral atom was stable at any of 58 sites, as measured carriers and muons imply. A hydroxyl beside two trapped electrons, which was searched after that check, is stabler than the cell's lowest H⁺ at the edge in one of them in DD-PBE0 and HISS, and in none in r²SCAN or HSE06. With no bar set, H⁻'s filled level there (at the 50 or so sites where it stood out from the valence band) was on average 27% shallower in HSE06 than a measured state that grows with H but may be OH's, and 3 to 6% deeper in HISS and DD-PBE0. Five of hydrogen's harmonic wavenumbers in crystalline ZnO and In₂O₃ were 5.3% from measured ones in r²SCAN (root mean square, with the stretches' anharmonicity taken out), which just misses our bar of 5%. HSE06's gap of amorphous InGaZnO₄ is 21% under measured ones, and DD-PBE0's and HISS's are 8 to 9% over.", "cell": {"atoms": "In24 Ga24 Zn24 O96", "side_Å": 12.92, "film's_density_g/cm³": 5.84}, "site": "cell 8, site 121, an O that was chosen at random, apart from its cell's others", "cell's_gap_eV": {"r²SCAN": 1.45, "HSE06": 2.57, "DD-PBE0": 3.51, "HISS": 3.45, "HSE06, relaxed": 2.63}, "calculated_static_permittivity_in_the_correction": 13.1, "charges": [{"charge": "+1", "starting_structures": "53, of which 7 went to another place or bonding", "hydrogen_is": "a hydroxyl", "hydrogen": [{"nearest_O_Å": 0.985, "next_O_Å": 1.76, "between_those_O_Å": 2.63, "nearest_O's_metals": "Ga at 1.86 Å (4 O), Zn at 2.04 Å (4 O), Zn at 2.48 Å (5 O)", "Bader_charge_e": 0.62}], "from_the_chosen_site_Å": 1.32, "film's_change": {"furthest_move": "O by 0.54 Å", "move_over_0.5_Å": "1 O"}, "atoms_within_3.5_Å_xyz": "H 0.00 0.00 0.00; O 0.34 0.92 0.00; O -1.10 -1.13 -0.79; Zn -0.61 0.26 -2.19; Ga 2.13 1.15 0.46; Zn -1.13 2.35 0.00; Ga -2.56 -0.66 0.21; O -2.71 1.14 0.59; O 2.74 -0.30 1.39; O -1.75 1.89 -1.77; O 1.16 -0.39 -2.92; O 0.37 -1.90 2.80; Zn 1.61 -0.47 2.99; In -0.84 -3.26 -0.65", "H's_wavenumbers_cm⁻¹": [3307, 1074, 807], "formation_energy_eV": {"r²SCAN": -0.85, "HSE06": -0.66, "DD-PBE0": -0.27, "HISS": -0.33, "HSE06, relaxed": -0.63}, "of_which_the_images'_correction_in_r²SCAN_eV": 0.12, "a_lower_form_one_hop_away": {"hop": "the proton moves to another O", "barrier_in_r²SCAN_eV": 0.93, "formation_energy_eV": {"r²SCAN": -1.04, "HSE06": -0.9, "DD-PBE0": -0.53, "HISS": -0.65, "HSE06, relaxed": -0.87}}}, {"charge": "0", "searched_without": "any start from the hydroxyl beside trapped electrons, which with one electron may be a form too, and the lowest", "starting_structures": "2, of which 1 gave electrons to the conduction band", "hydrogen_is": "H on metal", "hydrogen": [{"nearest_O_Å": 2.57, "its_metals": "Zn at 1.71 Å (4 O), In at 2.21 Å (5 O)", "Bader_charge_e": -0.21}], "from_the_chosen_site_Å": 2.36, "film's_change": {"furthest_move": "Zn by 1.28 Å", "move_over_0.5_Å": "1 Zn and 3 O", "bonds_broken": "2 In–O and 2 Zn–O", "bonds_made": "1 Ga–O and 1 Zn–O"}, "formation_energy_eV": {"r²SCAN": 2.03, "HSE06": 2.49, "DD-PBE0": 2.56, "HISS": 2.76}}, {"charge": "−1", "searched_as": "H⁻ on metal", "starting_structures": "45, of which 2 went to another place or bonding and 5 gave electrons to the conduction band", "hydrogen_is": "H on metal", "hydrogen": [{"nearest_O_Å": 2.765, "its_metals": "In at 1.79 Å (4 O), Zn at 1.99 Å (4 O)", "Bader_charge_e": -0.4}], "from_the_chosen_site_Å": 2.49, "film's_change": {"furthest_move": "O by 1.14 Å", "move_over_0.5_Å": "2 O and 1 Zn", "bonds_broken": "2 In–O and 1 Zn–O", "bonds_made": "1 In–O, 2 Ga–O and 1 Zn–O"}, "atoms_within_3.5_Å_xyz": "H 0.00 0.00 0.00; In 1.07 1.36 0.44; Zn -1.38 -1.37 0.40; O 1.55 -1.07 2.02; O -1.65 -0.54 2.18; O 1.90 0.96 -1.82; O -0.12 -2.81 0.23; Ga -1.71 1.32 1.89; O -2.29 1.76 0.15; O 0.04 1.88 2.25; O -1.03 1.32 -2.50; Ga 1.55 -2.49 0.78; O -2.17 -1.77 -1.37; O 0.36 3.05 -0.58; Ga -1.40 2.63 -1.24; O 2.50 -2.09 -0.76; Zn 0.03 -0.99 3.26; Ga 3.12 -0.41 -1.53", "H's_wavenumbers_cm⁻¹": [1507, 732, 609], "highest_filled_Kohn–Sham_level_with_over_8%_on_H,_where_near_or_over_the_valence_edge_eV": {"HSE06": -2.25, "DD-PBE0": -3.19, "HISS": -3.12, "HSE06, relaxed": -2.4}, "formation_energy_eV": {"r²SCAN": 0.83, "HSE06": 0.72, "DD-PBE0": 0.32, "HISS": 0.4, "HSE06, relaxed": 0.67}, "of_which_the_images'_correction_in_r²SCAN_eV": 0.09, "to_add_for_a_free_energy_eV": {"for its H, against 0.05 bar of H₂": {"100 °C": 0.29}}}, {"charge": "−1", "searched_as": "a hydroxyl beside two trapped electrons", "starting_structures": "96, of which 43 gave electrons to the conduction band, 6 went to another place or bonding and 5 trapped their charge elsewhere in the film", "hydrogen_is": "a hydroxyl", "hydrogen": [{"nearest_O_Å": 0.976, "next_O_Å": 1.93, "between_those_O_Å": 2.85, "nearest_O's_metals": "Zn at 2.00 Å (4 O), In at 2.17 Å (3 O)", "Bader_charge_e": 0.6}], "trapped_electrons": {"of_the_highest_filled_level": "In with 3 O has 22% (and gains 0.77 e), Zn with 2 O has 19% (and gains 0.39 e)", "closest_of_those_metals": "In–Zn at 2.62 Å, against 3.69 in the perfect film"}, "from_the_chosen_site_Å": 3.19, "film's_change": {"furthest_move": "O by 2.65 Å", "move_over_0.5_Å": "4 O, 1 In, 1 Ga and 1 Zn", "bonds_broken": "3 In–O, 1 Ga–O and 3 Zn–O", "bonds_made": "1 In–O, 3 Ga–O and 2 Zn–O"}, "atoms_within_3.5_Å_xyz": "H 0.00 0.00 0.00; O -0.35 -0.27 0.87; O 1.32 0.35 -1.36; O -0.16 2.44 0.23; O -1.53 0.70 -1.89; In 0.10 1.45 2.10; Zn -1.67 -1.77 0.88; Ga -1.82 1.97 -0.59; Ga 2.48 -0.99 -0.86; In 0.17 -0.34 -3.00; O -2.96 1.14 0.65; O 1.88 -2.68 -0.13; O 3.27 -0.66 0.85; O 2.24 1.48 2.23", "H's_wavenumbers_cm⁻¹": [3522, 1054, 656], "trapped_electrons'_Kohn–Sham_level_eV": {"r²SCAN": -0.83, "HSE06": -1.49, "DD-PBE0": -2.35, "HISS": -2.05, "HSE06, relaxed": -1.54}, "formation_energy_eV": {"r²SCAN": 0.55, "HSE06": 0.3, "DD-PBE0": -0.09, "HISS": 0.03, "HSE06, relaxed": 0.24}, "of_which_the_images'_correction_in_r²SCAN_eV": 0.09, "relaxed_at_+1,_in_r²SCAN_at_the_lower_cutoff": {"over_the_form_given_at_+1_eV": 0.54, "film's_furthest_atom_from_its_first_place_Å": 3.06}}], "level_(+1/−1)_from_the_conduction_edge_eV": {"r²SCAN": 0.7, "HSE06": 0.48, "DD-PBE0": 0.09, "HISS": 0.18, "HSE06, relaxed": 0.44}, "that_level_with_each_form_at_−1_eV": {"searched as H⁻ on metal": {"r²SCAN": 0.84, "HSE06": 0.69, "DD-PBE0": 0.3, "HISS": 0.37, "HSE06, relaxed": 0.65}, "searched as a hydroxyl beside two trapped electrons": {"r²SCAN": 0.7, "HSE06": 0.48, "DD-PBE0": 0.09, "HISS": 0.18, "HSE06, relaxed": 0.44}}, "that_level_with_the_lower_forms_one_hop_away_eV": {"r²SCAN": 0.79, "HSE06": 0.6, "DD-PBE0": 0.22, "HISS": 0.34, "HSE06, relaxed": 0.55}, "stable_charge_at_the_conduction_edge,_before_any_hop": {"r²SCAN": "+1", "HSE06": "+1", "DD-PBE0": "+1", "HISS": "+1", "HSE06, relaxed": "+1"}, "those_methods_agree_on_it": true, "notes": ["At charge 0, in relaxed HSE06, the electrons lie in the conduction band, so there is no value.", "At charge 0, the program warns of gap_may_close in relaxed HSE06.", "At charge 0, relaxing in HSE06 led to another structure, with a move of 1.5 Å, so that has no value.", "In the first form at −1, the film doesn't go back once the defect is undone, but in r²SCAN stays 0.30 eV over where it began.", "In the second form at −1, the film doesn't go back once the defect is undone, but in r²SCAN stays 0.59 eV over where it began."], "note_on_the_runs": "A run of rough relaxations has up to four, with the time of all and the steps of the longest.", "run_times": ["rough r²SCAN relaxations of a search, in our DFT code, 31 runs (168 to 169 atoms): 45 to 541 s each on 8 vCPUs (AMD EPYC).", "relaxations with a learned potential, and not DFT, 2 runs (169 atoms): 4 to 8 s each on one shared H100.", "r²SCAN relaxation and single point, in our DFT code, 6 runs (168 to 169 atoms): 197 to 1,102 s each on 8 vCPUs (AMD EPYC, Intel Xeon).", "single points in HSE06, DD-PBE0, HISS, with the search for lower states, in our DFT code, 4 runs (168 to 169 atoms): 38 to 164 s each on one H200.", "HSE06 relaxation and single point, in our DFT code, 4 runs (168 to 169 atoms): 25 to 76 s each on one H200.", "r²SCAN force constants by finite differences, in our DFT code, 3 runs (169 atoms): 192 to 1,236 s each on 8 vCPUs (AMD EPYC, Intel Xeon).", "the molecule H₂ in each method, in our DFT code (2 atoms): 114 s on 8 vCPUs (AMD EPYC).", "rough r²SCAN relaxations of a search, in our DFT code, 26 runs (168 to 169 atoms): 145 to 2,297 s each on 4 vCPUs (AMD EPYC, Intel Xeon).", "single points in HSE06, DD-PBE0, HISS, with the search for lower states, in our DFT code (169 atoms): 50 s on one H100.", "HSE06 relaxation and single point, in our DFT code (169 atoms): 30 s on one H100.", "r²SCAN relaxation and single point, in our DFT code (168 atoms): 18 s on one H100.", "single points in r²SCAN, HSE06, DD-PBE0, HISS, with the search for lower states, in our DFT code (168 atoms): 133 s on one H100.", "single points in HSE06, with the search for lower states, in our DFT code (168 atoms): 36 s on one H200."]}